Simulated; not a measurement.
{"formula": "RuZn15", "space_group": "P-6m2", "property": "Bader charges", "method": {"name": "r²SCAN, with Bader's analysis of the density", "program": "our DFT code", "known_error": "In our tests on over 100 crystals, our DFT code's and VASP's mean charges of an element differed by 0.01 e in the median, and by about 0.3 e at most, in perchlorates, where our DFT code's match a calculation with all the electrons."}, "notes": ["Sites are numbered by element in the order of the structure's list, and are given only where an element's atoms differ by 0.05 e or more.", "A Bader charge is not an oxidation state: in a salt it's usually smaller, and in an alloy it also counts how the atoms share the space.", "Our own script averages the atoms' charges, and gives any maximum of the density on a bond between two like atoms of a non-metal or metalloid to those atoms.", "Electrons between the atoms, as in an electride, count as an atom's unless the density has a maximum there."], "values": {"mean_charges_e": {"Ru": -0.63, "Zn": 0.04}, "charges_of_unlike_sites_e": {"Zn1": -0.03, "Zn2": 0.02, "Zn3": 0.11, "Zn4": -0.02, "Zn5": 0.06}, "mean_basin_volumes_Å3": {"Ru": 17.9, "Zn": 13.6}}, "structure": {"cell": {"a": 5.462, "c": 8.61}, "sites": [["Ru", "1a", 0, 0, 0], ["Zn", "1b", 0, 0, 0.5], ["Zn", "2h", "1/3", "2/3", 0.257], ["Zn", "3j", 0.4973, 0.5027, 0], ["Zn", "3k", 0.5013, 0.4987, 0.5], ["Zn", "6n", 0.8344, 0.1656, 0.2469]], "relaxed_in": "r²SCAN", "starting_structure": "a calculated one from the Alexandria database"}, "ground_state": {"method": "r²SCAN", "program": "our DFT code", "energy_above_hull_meV_per_atom": 38, "magnetic_order": "none"}, "run_times": {"this_property": ["Our DFT code, r²SCAN single point with Bader charges (16 atoms, 1,152 k-points): 28 s on 16 vCPUs (AMD EPYC)."]}}